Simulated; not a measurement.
{"formula": "HoTe", "space_group": "Fm-3m", "property": "relaxed structure and formation energy", "method": {"name": "r²SCAN+rVV10", "program": "our DFT code", "known_error": "On compounds with a large volume per atom in our tests, it missed measured formation enthalpies by 0.06 eV per atom and volumes by 1.7% on average. Its competing phases and elements may have used one too. Put on one zero, their energies agreed within 0.13 meV per atom in nine of ten, but about one magnetic run in fifty ended in another state."}, "notes": ["A learned potential took the relaxation's first steps, and DFT finished it. No distortion of lower symmetry was looked for, except any that an order of spins or orbitals brings, so the crystal may be unstable against one.", "The values with spin–orbit coupling rest on a further run, with no atom moved. All the others leave it out. In our tests on six compounds, our DFT code and VASP differed by 0.01 eV per atom on average in the coupling's effect on the formation energy. The coupling's change in the states at the Fermi level is from a coarse mesh of k-points, which in our tests left it up to 0.06 per eV per atom off.", "The hull is built from a list of measured and predicted phases of these elements, in the same method. Most of those were relaxed by a learned potential and then loosely by DFT, which in a few left the potential's cell as it was.", "The states at the Fermi level are averaged over about 0.1 eV.", "A real form can lie above another if it is made at high pressure or temperature. DFT can also misrank two forms, as r²SCAN puts rutile above anatase, and hcp Co above bcc.", "Ho is calculated as trivalent, with its 4f electrons held in the core, so their moment and levels are left out. Its PAW file is pslibrary's, regenerated with an added f projector that was set by agreement with VASP.", "Its values with spin–orbit coupling are our DFT code's without it, plus the changes that VASP finds in r²SCAN, since our DFT code can't add it with our PAW files that hold 4f electrons in the core."], "values": {"formation_energy_eV_per_atom": -1.489, "energy_above_hull_meV_per_atom": 41, "band_gap_eV": 0.0, "states_at_fermi_level_per_eV_per_atom": 0.53, "unenhanced_sommerfeld_coefficient_mJ_per_K2_per_mol_of_atoms": 1.24, "density_g_per_cm3": 8.65, "volume_Å3_per_atom": 28.07, "magnetic_order_without_4f_moments": "none", "formation_energy_with_spin_orbit_eV_per_atom": -1.475, "band_gap_with_spin_orbit_eV": 0.0, "states_at_fermi_level_with_spin_orbit_per_eV_per_atom": 0.53, "dimensions_of_bonding": 3, "is_polar": false, "nearest_neighbours_Å": {"Ho–Te": 3.04}, "neighbours": {"Ho": "6 Te at 3.04 Å [HoTe₆ octahedron]", "Te": "6 Ho at 3.04 Å"}, "lowest_mixture_of_other_formulas": [{"formula": "Ho5Te6", "space_group": "C2/m", "share_of_atoms": 0.688, "formation_energy_eV_per_atom": -1.621, "structure_is_from": "Alexandria"}, {"formula": "Ho3Te2", "space_group": "Pnma", "share_of_atoms": 0.312, "formation_energy_eV_per_atom": -1.235, "structure_is_from": "Alexandria"}], "energy_above_that_mixture_meV_per_atom": 12}, "measured": ["Measured at an unlisted temperature: a = 6.072 Å (Brixner, Journal of Inorganic and Nuclear Chemistry 15, 199, 1960; COD 4031650). The relaxed volume is 0.3% larger.", "Measured: volume 27.67 Å³/atom (diffraction).", "Measured: volume 27.98 Å³/atom (diffraction)."], "structure": {"cell": {"a": 6.078}, "sites": [["Ho", "4a", 0, 0, 0], ["Te", "4b", 0.5, 0.5, 0.5]], "relaxed_in": "r²SCAN+rVV10", "before_relaxation": {"source": "a measured one from the Crystallography Open Database", "space_group": "Fm-3m", "cell": {"a": 6.072}, "sites": [["Ho", "4a", 0, 0, 0], ["Te", "4b", 0.5, 0.5, 0.5]]}}, "notes_on_the_results": {"notes": ["Through its 6 Te, Ho shares edges with 12 Ho, and corners with 6 Ho (Ho–Te–Ho 180°).", "The formation energy is relative to hcp Ho (with weak ferromagnetic 5d moments in r²SCAN+rVV10; another order or stacking of that metal may lie slightly lower) and trigonal Te.", "The crystal lies 41 meV per atom above another structure of this formula, one from OQMD in space group P6_3/mmc. That structure has a formation energy of −1.530 eV per atom and 28.1 Å³ per atom, and is listed with 8 atoms in its primitive cell. On its own mesh of k-points, that structure's gap is zero in r²SCAN+rVV10.", "The relaxed crystal is itself among the listed phases, one from the Materials Project, and the Materials Project or the COD lists a sample in its space group.", "Formation energies here have false steps from one lanthanide to the next. The energy above the hull mostly cancels these steps. These calculations overstate the lanthanides' contraction.", "No lower state came from starting with parallel spins.", "In r²SCAN+rVV10 the crystal came out without moments, but a metal with much Ho can have a lower state with weak 5d moments, as the element has. Its formation energy, and any height above the hull, would then be slightly too high."]}, "run_times": {"relaxation_and_ground_state": ["Our DFT code, r²SCAN+rVV10 single point, 4 runs (2 atoms): from 4 s (1,024 k-points, light settings) to 8 s (1,024 k-points, spin-polarised, light settings) on 4 vCPUs (AMD EPYC), summing to 23 s.", "Our DFT code, r²SCAN+rVV10 relaxation, 2 runs (2 atoms): 8 s (16×16×16 k-mesh, 2 steps) and 9 s (12×12×12 k-mesh, 4 steps) on 4 vCPUs (AMD EPYC).", "Our DFT code, r²SCAN+rVV10 single point with band energies (2 atoms, 9×9×9 k-mesh, bands at 132 k-points): 7 s on 4 vCPUs (AMD EPYC)."]}}